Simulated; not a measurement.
{"film": "amorphous In–Ga–Zn oxide (In:Ga:Zn = 5:1:6)", "atoms_in_a_cell": {"In": 30, "Ga": 6, "Zn": 36, "O": 90}, "method": "Plane-wave PAW calculations in our DFT code, on periodic amorphous cells of about 72 metal atoms, which a learned potential quenched and r²SCAN relaxed. The other methods are single points there, and the nuclei are at rest. DD-PBE0 has 1/ε∞ of exact exchange, and HISS is a double range-separated hybrid. DD-RSH-CAM has Thomas and Fermi's range here, counting the d shells, which isn't fitted to ε(q) as the published method's is. In the gaps that share is 0.256 and that range 1.28 Å⁻¹, while for ε∞ DD-PBE0's share is 1.11 over r²SCAN's ε∞ of the cell. The structures are from the one k-point (¼, ¼, ¼), and the levels and masses from a 2×2×2 mesh that includes Γ. Permittivities are by perturbation theory, with the field on a shifted 2×2×2 mesh. The middle of the smooth cutoff is at 540 eV, or 510 in the hybrids and 570 in TASK, and the ageing's trials were at 330.", "film's_making": "The film is modelled by 7 cubic, periodic and stoichiometric cells of 162 atoms, with no surface and no hydrogen of their own. A learned potential cooled each from a melt, at 10 K/ps from 1,900 to 700 K, at no pressure. 1 more of this film's cells was dropped for beginning to crystallise. r²SCAN relaxed the cells to zero pressure, though a cube keeps a shear stress of about 1 GPa, and aged them: it put a vacancy (neutral, and +2) or a proton at each O, or a hydride beside each metal atom, relaxed, undid that and relaxed again, and kept any form that was over 0.04 eV lower with no O–O or metal–metal bond. A wider search can still find lower ones. A sputtered or ALD film isn't made so, and its structure may differ.", "definitions": "The gap is from the highest filled level to the lowest empty one. The former is a localised tail state, so it isn't a Tauc gap. An edge's zero is the electrostatic potential within 0.5 Å of the O nuclei, less the free atom's, as a mean. It depends on the PAW datasets, so only changes between films in one method mean anything. Those aren't band offsets, since the zero moves with O's neighbours, as a core level does. The mass is the mean of three at the conduction band's minimum, with no carriers. The ions' part is harmonic and at fixed strain, and one soft mode can raise it greatly, so a film's is its cells' median. A metal atom is bonded to each O within 2.65 Å for In, 2.4 for Ga and 2.5 for Zn. The number of atoms that a state is spread over is the inverse of the sum of their shares' squares. Bragg strength is the mean of the three largest |⟨exp(ik·r)⟩|², and crystal-like atoms are counted by Steinhardt's q₆, each for the more ordered of the cations and the anions. A cell that passed 0.35 or 25% was dropped.", "known_errors": "In one cell of InGaZnO₄, Γ alone gave gaps within 0.05 eV (1.1%) of this mesh's in r²SCAN, TASK, HSE06, PBE0, DD-RSH-CAM and G₀W₀, and finer meshes raised r²SCAN's ε∞ by 0.4%. G₀W₀'s gap there, at Γ, was 21% wider from HSE06 than from r²SCAN. Before any ageing, eight cells of InGaZnO₄ that were three times as large had mean gaps at Γ 11 ± 4% narrower in r²SCAN and 7 ± 2% in HSE06 than eight of this size (with standard errors). So the gap isn't converged in size, probably since a larger cell holds a deeper tail state. In r²SCAN those cells were 1.3 ± 0.8% denser, and their mean bonds 0.1 to 0.2% longer. For ten cells drawn at random across the films, r²SCAN in VASP (at 600 eV, with its own PAW datasets) gave gaps at Γ 1.2 to 2.7% narrower than our DFT code's, and pressures of 0.8 to 1.1 GPa, which our DFT code's stiffnesses turn into 0.8 to 1.2% more volume. With harder datasets, at 750 eV and Γ alone, one of them had −0.6 GPa.", "lab_check": "Against measured films, r²SCAN's densities of InGaZnO₄, In₂O₃ and Ga₂O₃ were 2.3% off and the peaks of six bond lengths 0.9% (root mean squares), within our bars of 5 and 2%. Ten measured gaps, of eight compositions from In:Ga:Zn 1:0:1 to Ga₂O₃, were compared with the nearest of ours. On average HSE06's were 21% too narrow, which misses our bar of 15%, r²SCAN's 56%, TASK's 25% and those of G₀W₀ on r²SCAN 6%, while HISS's were 8% too wide, DD-PBE0's 9% and DD-RSH-CAM's 34%. A measured gap is an extrapolated onset, which leaves out the tail states that set these. HSE06's changes with composition were off by 18% of the measured changes (0.14 eV), within our bar of 50%. With no bar set, for InGaZnO₄ and Ga₂O₃ the root of DD-PBE0's ε∞ was 3 to 5% under the refractive index at 620 to 980 nm, and that ε∞ with the ions' part was 1 and 10% over the static permittivity. The masses and edges weren't checked.", "cell": 4, "structure_in_r²SCAN": {"cube's_side_Å": 12.7451, "positions_Å": ["In 9.152 7.020 1.655", "In 1.963 7.468 10.151", "In 9.909 0.945 8.277", "In 3.050 5.645 7.074", "In 2.667 2.305 2.202", "In 5.798 3.095 1.441", "In 6.170 6.576 12.689", "In 5.680 9.599 1.923", "In 12.527 6.119 12.516", "In 6.296 0.706 6.516", "In 11.846 2.120 4.078", "In 8.008 1.191 11.681", "In 10.793 9.434 6.611", "In 1.323 9.458 3.168", "In 0.143 6.370 6.064", "In 3.434 2.774 8.736", "In 11.060 2.572 11.195", "In 1.369 0.485 11.705", "In 7.145 6.846 9.393", "In 11.047 11.421 3.441", "In 1.372 9.456 6.850", "In 7.918 3.689 3.924", "In 0.917 4.218 10.197", "In 3.503 7.796 4.874", "In 1.754 2.853 5.865", "In 9.399 1.267 1.844", "In 10.338 6.329 8.497", "In 1.112 5.399 3.207", "In 4.844 0.288 3.717", "In 6.427 10.880 9.618", "Ga 8.180 11.204 6.940", "Ga 2.806 12.473 6.900", "Ga 11.415 8.086 3.979", "Ga 1.529 12.670 3.918", "Ga 2.976 5.143 0.182", "Ga 4.257 4.363 4.223", "Zn 8.823 3.895 9.494", "Zn 4.187 5.455 9.816", "Zn 6.257 3.894 11.158", "Zn 8.569 4.021 6.774", "Zn 3.001 11.634 1.070", "Zn 9.601 9.743 9.698", "Zn 10.553 12.182 11.569", "Zn 12.367 11.343 9.115", "Zn 8.615 4.006 0.852", "Zn 11.691 3.473 7.595", "Zn 5.302 12.678 12.343", "Zn 8.986 10.866 1.253", "Zn 4.539 8.748 8.299", "Zn 12.344 12.477 6.396", "Zn 6.003 1.558 9.633", "Zn 12.419 12.529 1.093", "Zn 9.190 0.747 4.865", "Zn 11.341 9.232 0.783", "Zn 7.327 11.459 3.866", "Zn 10.671 4.901 3.573", "Zn 3.567 2.262 11.801", "Zn 6.619 8.586 6.311", "Zn 12.503 2.895 1.120", "Zn 7.885 8.981 12.093", "Zn 0.730 1.267 8.954", "Zn 3.302 7.619 1.829", "Zn 12.115 8.804 10.421", "Zn 4.342 10.542 5.262", "Zn 2.451 10.547 9.691", "Zn 8.458 9.036 4.024", "Zn 6.225 6.635 3.424", "Zn 8.945 6.707 5.410", "Zn 5.484 3.563 6.743", "Zn 9.789 6.540 11.314", "Zn 4.447 9.596 11.790", "Zn 1.361 9.605 12.710", "O 9.122 4.974 2.413", "O 1.918 4.206 8.228", "O 1.277 12.162 9.848", "O 5.967 8.733 12.629", "O 6.811 0.491 4.551", "O 4.602 4.585 8.082", "O 9.092 12.337 3.182", "O 10.380 9.806 4.565", "O 6.809 4.509 0.174", "O 0.904 9.025 9.125", "O 11.867 5.399 7.531", "O 4.556 10.072 9.827", "O 7.659 10.227 5.501", "O 11.510 1.259 2.063", "O 1.289 1.755 0.816", "O 2.689 5.277 11.063", "O 4.325 12.503 5.803", "O 12.445 2.571 6.081", "O 0.413 11.440 3.164", "O 9.267 4.854 5.167", "O 8.654 0.300 6.701", "O 0.272 6.269 10.451", "O 2.467 9.752 4.915", "O 2.000 2.265 10.407", "O 4.301 5.910 5.328", "O 10.418 7.928 9.878", "O 12.236 8.738 2.498", "O 11.866 0.340 8.173", "O 2.973 12.668 2.773", "O 12.427 8.409 5.596", "O 9.705 0.902 10.325", "O 6.414 12.721 10.634", "O 11.184 10.660 10.501", "O 2.767 10.829 7.724", "O 1.530 4.926 5.427", "O 5.941 4.617 3.374", "O 5.270 1.799 7.894", "O 7.519 2.746 10.213", "O 1.993 7.418 6.561", "O 9.387 8.934 0.596", "O 1.415 12.355 5.705", "O 9.742 2.986 7.909", "O 2.050 7.332 3.363", "O 9.689 7.514 3.609", "O 10.208 4.955 10.238", "O 2.271 1.398 7.577", "O 7.104 3.065 5.911", "O 12.236 2.828 9.411", "O 3.773 3.500 0.526", "O 2.618 9.139 11.288", "O 8.037 10.204 10.646", "O 7.958 7.142 11.324", "O 12.023 6.238 4.103", "O 4.146 6.487 0.556", "O 11.992 0.746 11.925", "O 9.555 10.554 7.908", "O 5.843 5.785 10.641", "O 1.167 11.532 0.269", "O 4.808 11.014 0.506", "O 6.572 8.476 8.304", "O 2.596 9.465 1.517", "O 7.728 2.559 2.155", "O 9.010 12.528 0.178", "O 1.389 5.681 1.013", "O 10.559 6.293 0.297", "O 4.642 2.125 2.869", "O 8.285 5.474 8.268", "O 9.491 2.574 12.662", "O 11.223 0.175 4.921", "O 2.871 4.276 3.008", "O 7.272 7.514 4.871", "O 4.696 8.938 6.308", "O 3.872 3.140 5.594", "O 12.282 3.886 2.842", "O 12.611 8.404 12.295", "O 12.395 10.623 7.236", "O 3.556 7.106 8.851", "O 7.671 10.057 2.492", "O 5.299 10.985 3.580", "O 6.599 11.693 7.734", "O 7.115 7.083 1.742", "O 6.214 1.587 0.008", "O 1.331 1.796 3.940", "O 4.814 8.054 3.121", "O 4.731 2.895 10.407", "O 9.704 2.374 3.960", "O 9.872 7.595 6.857", "O 12.429 3.918 12.142", "O 11.009 11.093 1.334", "O 3.416 0.394 12.251"], "greatest_shear_stress_from_being_held_cubic_GPa": 2.0}, "network_in_r²SCAN": {"percent_of_atoms_by_their_number_of_bonds": {"In": {"4": 10, "5": 40, "6": 50}, "Ga": {"4": 83, "5": 17}, "Zn": {"4": 78, "5": 22}, "O": {"3": 26, "4": 72, "5": 2}}, "bonds'_quartiles_Å": {"In–O": [2.114, 2.149, 2.235], "Ga–O": [1.836, 1.859, 1.891], "Zn–O": [1.951, 1.996, 2.044]}, "percent_of_linked_polyhedra_that_share": {"a corner": 78, "an edge": 22, "a face": 0}, "radius_of_a_cell's_widest_void_to_the_nuclei_Å": 2.6, "Bragg_strength": 0.2, "percent_of_crystal-like_atoms": 7, "mean_Bader_charges_e": {"In": 1.92, "Ga": 1.92, "Zn": 1.3, "O": -1.29}}, "edge_states_in_HSE06": {"highest_filled": {"atoms_that_it_is_spread_over": 20, "percent_on": {"In": 3, "Ga": 0, "Zn": 13, "O": 84}}, "lowest_empty": {"atoms_that_it_is_spread_over": 145, "percent_on": {"In": 27, "Ga": 3, "Zn": 21, "O": 49}}}, "warnings_on_these_values": ["permittivities: soft_polar_mode"], "values": {"gap, in eV": {"r²SCAN": 1.13, "TASK": 2.04, "HSE06": 2.22, "HISS": 3.11, "DD-PBE0": 2.97, "DD-RSH-CAM": 3.76, "G₀W₀ on r²SCAN": 2.54}, "valence edge against a reference at the O atoms, in eV": {"r²SCAN": -10.23, "TASK": -10.74, "HSE06": -11.05, "HISS": -12.06, "DD-PBE0": -11.5, "DD-RSH-CAM": -12.32}, "conduction edge against a reference at the O atoms, in eV": {"r²SCAN": -9.1, "TASK": -8.7, "HSE06": -8.83, "HISS": -8.95, "DD-PBE0": -8.53, "DD-RSH-CAM": -8.57}, "electron's effective mass, in m₀": {"r²SCAN": 0.203, "TASK": 0.261, "HSE06": 0.236}, "optical permittivity ε∞": {"r²SCAN": 4.38, "DD-PBE0": 3.89}, "ions' part of the static permittivity": {"r²SCAN": 9.6}, "density, in g/cm³": {"r²SCAN": 6.14}, "mean In–O bond, in Å": {"r²SCAN": 2.176}, "mean Ga–O bond, in Å": {"r²SCAN": 1.871}, "mean Zn–O bond, in Å": {"r²SCAN": 2.012}, "mean number of bonds of In": {"r²SCAN": 5.4}, "mean number of bonds of Ga": {"r²SCAN": 4.17}, "mean number of bonds of Zn": {"r²SCAN": 4.22}, "mean number of bonds of O": {"r²SCAN": 3.77}}, "ageing_in_r²SCAN": {"trials": 432, "of_which_lowered_the_cell": 4, "lower_forms_taken": 3, "each_cell's_fall_in_energy_eV": [0.35], "like_trials_afterwards_at_random_sites": 24, "falls_of_over_0.04_eV_in_those": []}, "note_on_the_runs": "A run of the ageing, or of its test, holds dozens to hundreds of relaxations, of which only the longest gives the steps and atoms below. A figure in a warning there is one run's.", "run_times": ["anneals by molecular dynamics, and relaxations with a learned potential, and not DFT, 7 runs (162 atoms): 118 to 1,031 s each on one shared H100.", "r²SCAN relaxation of the atoms and the volume, in our DFT code, 2 runs (162 atoms): 10 s each on one H200.", "r²SCAN relaxations that age the cell, in our DFT code, 2 runs (161 atoms): 223 to 1,214 s each on one H200.", "permittivities by perturbation theory, in r²SCAN and then DD-PBE0, in our DFT code (162 atoms): 168 s on one H200.", "single points in r²SCAN, TASK, HSE06, HISS, DD-PBE0, DD-RSH-CAM, with the search for lower states, in our DFT code (162 atoms): 183 s on one H200.", "G₀W₀ on r²SCAN, in our DFT code (162 atoms): 54 s on one H200.", "effective masses by perturbation theory, in r²SCAN, TASK and HSE06, in our DFT code (162 atoms): 23 s on one H200.", "r²SCAN relaxations that test the cell's ageing, in our DFT code (161 atoms): 91 s on one H200."]}